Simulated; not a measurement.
{"series": "adsorption of a growth species, as the face changes (reaction: AlCH₃(g) → AlCH₃*; crystal: InN; cover: H)", "what_changes": "the face", "about": "These values are gathered from the members' own records, and the series may have further members that aren't given here. A pair of members is compared in the methods that have both. The methods disagree on it if two put it in opposite orders, each by more than any stated margin, and it's otherwise too close to tell if one is within that margin. Signs are counted likewise. A percentage is null where the mean size is within the margin. Agreement between methods doesn't show that they're right.", "quantities": [{"quantity": "the adsorption energy, in eV", "methods_and_checks": ["Plane-wave PAW DFT on slabs in the DFT code, with no zero-point terms. A learned potential proposed the structures, r²SCAN+rVV10 converged them, and any other method is a single point on those. This sort of step hasn't been checked against measurements. Where 17 of our saddles' energies from the gas were set against experiments, mostly for small molecules on silicon and metals, r²SCAN+rVV10 was off by 0.38 eV on average (70% of their mean size), and too low in 16. On the same structures the error was 0.30 eV (55%) in rev-vdW-DF2, 0.28 eV (51%) in RPBE. RPBE has no dispersion term, so can put a state that dispersion binds, as it does a large adsorbed molecule, far too high. The methods' agreement is therefore also counted without it."], "members": [{"member": "(000-1), with one top atom in four uncovered", "note": "Its own record lists a doubt. It opens a bond of the surface's as it binds. The program warned of one of its states in HSE06-D3(BJ).", "r²SCAN+rVV10": -2.62, "HSE06-D3(BJ)": -2.3, "rev-vdW-DF2": -2.52, "RPBE": -2.02}, {"member": "(0001), with one top atom in four uncovered", "r²SCAN+rVV10": -3.19, "HSE06-D3(BJ)": -3.16, "rev-vdW-DF2": -2.77, "RPBE": -2.37}, {"member": "(0001)-2×2 with N adatoms", "note": "Its own record lists a doubt. It opens a bond of the surface's as it binds.", "r²SCAN+rVV10": -3.55, "HSE06-D3(BJ)": -3.62, "rev-vdW-DF2": -3.12, "RPBE": -2.76}], "agreement": {"margin": 0.03, "all methods but RPBE": {"on_each_member's_sign": {"agree": 3, "disagree": 0}, "on_each_pair's_order": {"agree": 3, "disagree": 0}}, "all methods": {"on_each_member's_sign": {"agree": 3, "disagree": 0}, "on_each_pair's_order": {"agree": 3, "disagree": 0}}, "HSE06-D3(BJ) against r²SCAN+rVV10": {"on_each_member's_sign": {"agree": 3, "disagree": 0}, "on_each_pair's_order": {"agree": 3, "disagree": 0}, "mean_difference": 0.0933, "mean_absolute_difference_as_percent_of_the_mean_size": 4.5, "mean_absolute_difference_in_changes_between_members_as_percent_of_their_mean_size": 41.9}, "rev-vdW-DF2 against r²SCAN+rVV10": {"on_each_member's_sign": {"agree": 3, "disagree": 0}, "on_each_pair's_order": {"agree": 3, "disagree": 0}, "mean_difference": 0.317, "mean_absolute_difference_as_percent_of_the_mean_size": 10.1, "mean_absolute_difference_in_changes_between_members_as_percent_of_their_mean_size": 35.5}, "RPBE against r²SCAN+rVV10": {"on_each_member's_sign": {"agree": 3, "disagree": 0}, "on_each_pair's_order": {"agree": 3, "disagree": 0}, "mean_difference": 0.737, "mean_absolute_difference_as_percent_of_the_mean_size": 23.6, "mean_absolute_difference_in_changes_between_members_as_percent_of_their_mean_size": 23.7}}}]}